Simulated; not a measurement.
{"formula": "BaCrIO6", "space_group": "P312", "property": "magnetic ground state among collinear orders", "method": {"name": "r²SCAN", "program": "dft", "known_error": "On insulators without a U in our tests, it told rightly whether a magnet has a net moment or is an antiferromagnet in 124 of 135, missed measured ordered moments by 0.4 μB on average, and gave an order to 9 of 22 that really have none. Its competing phases and elements may have used any of our builds. Put on one zero, their energies agreed within 0.13 meV per atom in nine of ten, but about one magnetic run in fifty ended in another state."}, "notes": ["The moments are spins alone, and a site's is that within a sphere whose radius is about 0.4 of its atom's shortest bond.", "The values with spin–orbit coupling rest on a further run, with no atom moved and the spins started along c. All the others leave it out."], "caution": "Some of these results are doubtful; see the notes after them.", "values": {"magnetic_order": "antiferromagnetic", "kind_of_order_is_decided_in_this_method": true, "net_moment_μB_per_formula_unit": 0.0, "site_moments_μB": {"Cr": [2.37, -2.37]}, "with_spin_orbit": {"sizes_of_spin_moments_μB": {"Cr": 2.37}}, "without_it_on_the_same_k_points": {"sizes_of_spin_moments_μB": {"Cr": 2.37}}, "list_of_orders": [{"order": "the ground state's order (spins opposed in 2/3 of the Cr–Cr pairs at 5.17 Å and all at 5.80 Å)", "energy_meV_per_magnetic_atom": -12.0}, {"order": "spins opposed in 2/3 of the Cr–Cr pairs at 5.17 Å and none at 5.80 Å", "energy_meV_per_magnetic_atom": -11.9}, {"order": "spins opposed in none of the Cr–Cr pairs at 5.17 Å and all at 5.80 Å", "energy_meV_per_magnetic_atom": 0.0}, {"order": "parallel spins", "energy_meV_per_magnetic_atom": 0}]}, "structure": {"cell": {"a": 5.171, "c": 5.796}, "sites": [["Ba", "1a", 0, 0, 0], ["Cr", "1d", "1/3", "2/3", 0.5], ["I", "1f", "2/3", "1/3", 0.5], ["O", "6l", 0.3876, 0.0131, 0.6855]], "relaxed_in": "r²SCAN", "starting_structure": "a calculated one from the Alexandria database"}, "ground_state": {"method": "r²SCAN", "program": "dft", "energy_above_hull_meV_per_atom": 85}, "notes_on_the_results": {"notes": ["By their coarse meshes of k-points, the list's energies can be several meV off.", "Spins are opposed in 2/3 of the Cr–Cr pairs at 5.17 Å and in all at 5.80 Å. The spins form alternating (101) layers, 3.5 Å apart.", "This is the lowest state found from five collinear starts. The list's distances and energies, per Cr, are from rougher runs with fewer k-points, on the structure relaxed from parallel spins. With the two compared states relaxed and with the full k-points, this state lies 12.3 meV per Cr below parallel spins. The list leaves out the state without moments, which lies at +2445.", "By our own fit to the orders' energies, the Cr–Cr pairs at 5.17 Å favour opposed spins, yet this order has 1/3 of them parallel. So a non-collinear order, which this search leaves out, is likely to be lower.", "Without a U, the gap in r²SCAN of a compound with moments on an open d shell can be several times too narrow."]}}